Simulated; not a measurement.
{"formula": "CaZr5N6", "space_group": "C2/m", "property": "relaxed structure and formation energy", "method": {"name": "r²SCAN", "program": "dft", "known_error": "On compounds other than oxides and halides in our tests, it missed measured formation enthalpies by 0.06 eV per atom and volumes by 1.6% on average. Its competing phases and elements may have used any of our builds. Put on one zero, their energies agreed within 0.13 meV per atom in nine of ten, but about one magnetic run in fifty ended in another state."}, "notes": ["A learned potential took the relaxation's first steps, and DFT finished it. No distortion of lower symmetry was looked for, except any that an order of spins or orbitals brings, so the crystal may be unstable against one.", "The hull is built from a list of measured and predicted phases of these elements, in the same method. Most of those were relaxed by a learned potential and then loosely by DFT, which in a few left the potential's cell as it was.", "In our tests the cohesive energies of 22 transition metals missed by 0.4 eV per atom on average, and a compound carries its elements' errors in proportion.", "The states at the Fermi level are averaged over about 0.1 eV.", "A label such as Zr1 counts that element's sites, in the structure's order.", "The formation energy is relative to fcc Ca, ω-Zr (lower in r²SCAN than its usual form) and N₂ molecules.", "Our list of phases has no other structure of this formula, so none was compared."], "structure": {"cell": {"a": 5.659, "b": 9.785, "c": 5.662, "beta": 109.54}, "sites": [["Ca", "2a", 0, 0, 0], ["Zr", "2d", 0, 0.5, 0.5], ["Zr", "4g", 0, 0.3344, 0], ["Zr", "4h", 0, 0.1638, 0.5], ["N", "4i", 0.2577, 0, 0.7471], ["N", "8j", 0.2423, 0.3288, 0.7409]], "relaxed_in": "r²SCAN", "before_relaxation": {"source": "a calculated one from the Alexandria database", "space_group": "C2/m", "cell": {"a": 5.692, "b": 9.837, "c": 5.705, "beta": 109.45}, "sites": [["Ca", "2a", 0, 0, 0], ["Zr", "2d", 0, 0.5, 0.5], ["Zr", "4g", 0, 0.334, 0], ["Zr", "4h", 0, 0.1637, 0.5], ["N", "4i", 0.257, 0, 0.7483], ["N", "8j", 0.2432, 0.3289, 0.7417]]}}, "values": {"formation_energy_eV_per_atom": -1.881, "energy_above_hull_meV_per_atom": 14, "cohesive_energy_eV_per_atom": 6.82, "band_gap_eV": 0.0, "states_at_fermi_level_per_eV_per_atom": 0.26, "unenhanced_sommerfeld_coefficient_mJ_per_K2_per_mol_of_atoms": 0.62, "density_g_per_cm3": 6.52, "volume_Å3_per_atom": 12.31, "magnetic_order": "none", "dimensions_of_bonding": 3, "is_polar": false, "nearest_neighbours_Å": {"Zr–N": 2.26, "Ca–N": 2.36}, "neighbours": {"Ca": "6 N (2 at 2.36 and 4 at 2.38 Å) [CaN₆ octahedron]", "Zr1": "6 N (2 at 2.26 and 4 at 2.30 Å), 10 Zr (4 at 3.25, 4 at 3.26 and 2 at 3.29 Å) and 2 Ca at 3.27 Å [ZrN₆ octahedron, angles 87 to 93°]", "Zr2": "6 N (2 at 2.29 and 4 at 2.32 Å), 9 Zr at 3.24 to 3.29 Å and 3 Ca (2 at 3.26 and 1 at 3.27 Å) [ZrN₆ octahedron]", "Zr3": "6 N (2 at 2.26, 2 at 2.30 and 2 at 2.31 Å), 10 Zr at 3.21 to 3.29 Å and 2 Ca at 3.25 Å [ZrN₆ octahedron]", "N1": "5 Zr (1 at 2.26, 2 at 2.29 and 2 at 2.30 Å) and 1 Ca at 2.36 Å", "N2": "5 Zr at 2.26 to 2.32 Å and 1 Ca at 2.38 Å"}, "lowest_mixture_of_other_formulas": [{"formula": "ZrN", "space_group": "P6_3/mmc", "share_of_atoms": 0.5, "formation_energy_eV_per_atom": -1.953, "structure_is_from": "our own calculations"}, {"formula": "CaZr2N3", "space_group": "P-3m1", "share_of_atoms": 0.5, "formation_energy_eV_per_atom": -1.836, "structure_is_from": "our own calculations"}], "energy_above_that_mixture_meV_per_atom": 14}, "notes_on_the_results": {"notes": ["Through its 6 N, Ca shares edges with 12 Zr, and corners with 6 Zr. Through their 6 N, Zr1 and Zr3 each share edges with 2 Ca and 10 Zr, and corners with 2 Ca and 4 Zr (Zr–N–Zr 176 to 177°). Through its 6 N, Zr2 shares edges with 3 Ca and 9 Zr, and corners with 6 Zr (Zr–N–Zr 176 to 177°).", "The ZrN in the mixture lies 16 meV per atom below a measured form, which is in space group Fm-3m (COD 1538058).", "The relaxed crystal is itself among the listed phases, one from Alexandria.", "No lower state came from starting with parallel spins."]}, "run_times": {"relaxation_and_ground_state": ["The learned potential PET-MAD, first guess at the structure, which DFT may not use (12 atoms): 11 s on 4 vCPUs (AMD EPYC).", "r²SCAN single point, 2 runs (12 atoms): 10 s (4×4×4 k-mesh, spin-polarised) and 11 s (240 k-points, light settings) on 4 vCPUs (AMD EPYC).", "r²SCAN single point, 3 runs (12 atoms): from 6 s (240 k-points, spin-polarised, light settings) to 12 s (576 k-points) on 16 vCPUs (AMD EPYC), summing to 27 s.", "r²SCAN relaxation, 2 runs (12 atoms): 12 s (256 k-points, 5 steps) and 19 s (576 k-points, 4 steps) on 16 vCPUs (AMD EPYC).", "r²SCAN single point with band energies (12 atoms, 288 k-points, bands at 454 k-points): 22 s on 16 vCPUs (AMD EPYC).", "Together these used 23 vCPU-minutes."]}}